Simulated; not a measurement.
{"material": "amorphous Ga₃₄In₃₃Zn₃₃ oxide", "nominal_atomic_percent": {"Ga": 14.56, "In": 14.13, "O": 57.17, "Zn": 14.13}, "how_its_cells_were_made": "The learned potential PET-MAD-S 1.6 cooled 6 melts of about 99 atoms (starting temperature 3100 to 3500 K) at 68 to 77 K/ps, with its pressure corrected to DFT's, to 45% of their starting temperature, and then to 300 K in a few ps. VASP, in r²SCAN+rVV10 without spin, then relaxed each glass's atoms and volume at 0 K. Springs kept the hot anions from pairing. So fast a quench leaves more disorder than a real glass has, and the composition may really crystallise or unmix.", "cell": "Number 3 of 6. One cell's values scatter about the glass's.", "atoms_in_the_cell": {"Ga": 15, "In": 13, "O": 56, "Zn": 14}, "structure": {"method": "A learned potential's quench, last relaxed in r²SCAN+rVV10 by our DFT code.", "cubic_cell_side_angstrom": 10.685, "positions_angstrom": {"Ga": [[10.15, 7.71, 1.23], [10.1, 5.19, 10.63], [6.98, 7.42, 1.33], [7.51, 6.39, 6.93], [8.04, 4.06, 5.3], [2.19, 6.88, 3.99], [1.8, 0.23, 5.25], [10.0, 0.5, 8.08], [2.84, 9.02, 7.64], [7.63, 7.42, 4.07], [5.6, 3.64, 3.23], [5.08, 6.95, 9.3], [4.96, 6.17, 5.01], [6.71, 0.81, 8.54], [6.72, 4.34, 0.05]], "In": [[2.73, 3.68, 5.17], [8.13, 8.52, 9.17], [7.63, 10.65, 5.58], [10.39, 8.34, 6.16], [9.43, 2.2, 10.66], [6.95, 0.11, 1.44], [2.3, 4.66, 8.87], [4.48, 9.03, 3.5], [10.64, 2.49, 5.96], [5.11, 3.81, 7.55], [4.69, 1.13, 5.67], [4.17, 10.09, 10.66], [10.2, 5.46, 3.61]], "O": [[10.48, 9.35, 1.99], [3.15, 10.41, 6.42], [1.53, 1.99, 4.7], [4.97, 10.55, 1.99], [1.39, 7.94, 7.41], [7.45, 9.0, 0.43], [3.7, 7.52, 4.86], [9.37, 7.1, 10.31], [2.73, 5.24, 0.32], [4.4, 8.01, 10.68], [9.23, 3.78, 6.82], [6.25, 8.06, 2.94], [6.3, 3.35, 9.21], [5.5, 5.42, 3.46], [4.16, 4.91, 6.0], [5.64, 10.03, 5.15], [9.29, 6.81, 7.21], [0.46, 7.04, 4.61], [3.62, 2.46, 6.86], [8.48, 1.47, 8.88], [5.69, 3.48, 1.35], [6.79, 7.09, 8.48], [2.74, 10.24, 9.06], [8.55, 4.21, 10.24], [1.13, 8.08, 0.05], [2.67, 7.91, 2.5], [6.4, 7.23, 5.66], [4.29, 5.34, 8.8], [7.03, 2.97, 4.22], [9.23, 0.92, 6.33], [8.41, 5.8, 4.7], [8.58, 8.74, 5.01], [2.38, 0.11, 0.97], [5.88, 0.47, 10.11], [0.17, 0.87, 9.94], [0.89, 1.1, 7.29], [8.04, 0.27, 3.47], [1.9, 5.03, 3.67], [9.88, 9.33, 8.3], [2.89, 10.47, 3.74], [8.05, 1.85, 1.37], [8.57, 7.16, 2.36], [4.38, 8.11, 7.9], [6.3, 1.66, 6.95], [9.67, 3.46, 4.16], [6.9, 4.66, 6.74], [2.91, 2.76, 9.55], [0.4, 9.86, 4.89], [2.75, 2.76, 1.7], [0.43, 5.51, 9.09], [7.11, 9.83, 7.7], [0.27, 3.5, 0.52], [0.08, 5.91, 1.62], [6.3, 6.13, 0.24], [1.34, 4.21, 6.8], [4.34, 2.47, 4.03]], "Zn": [[3.49, 1.26, 2.58], [1.14, 9.94, 10.32], [3.98, 3.65, 0.43], [10.49, 5.3, 7.19], [1.7, 1.94, 0.24], [8.53, 2.15, 3.21], [2.79, 7.12, 0.7], [2.59, 1.37, 8.16], [1.7, 4.41, 1.78], [5.68, 8.78, 6.74], [8.0, 3.41, 8.24], [1.65, 9.62, 2.42], [0.35, 7.55, 9.03], [9.6, 9.8, 3.59]]}}, "density": {"method": "The volume that VASP's r²SCAN+rVV10 gave after the learned potential's quench.", "known_error": "It was 4% from the measured density (root mean square) in 45 oxide glasses and dense films.", "g_per_cm3": 5.92}, "thermal_conductivity": {"method": "Calculated by the harmonic theory of Allen and Feldman, in r²SCAN+rVV10 without spin, by our plane-wave PAW DFT code. That relaxed the cell's atoms again at its volume, to 0.003 eV/Å, and found its force constants by perturbation theory, at 500 eV and Γ. They were interpolated to 4×4×4 wavevectors, with the long-ranged forces of the Born charges. A mode's diffusivity sums its couplings to the others by the heat flux, and we gave that sum's delta function a Gaussian's standard deviation of 1 meV, which is four spacings of the lower half of the modes. The modes have Bose–Einstein statistics, and the structure is frozen at every temperature. Anharmonicity, the long free paths of sound waves, any electrons' heat and a film's interfaces are left out.", "known_error": "It usually reads low, and it failed its check on films. For about 55 bulk oxide glasses at room temperature, it gave a median 0.8 of the measured value, and 0.65 to 1.1 for eight in ten. About a quarter of those were measured as diffusivities, which we multiplied by our own heat capacities. For 19 oxide and nitride films the median was 0.8 too, but that range was 0.5 to 1.6, and it predicted the changes between one laboratory's films no better than assuming none. In–Zn and In–Ga–Zn oxides read 0.45 to 0.75, and no oxide of Hf or Zr could be checked. Other temperatures are nearly unchecked, and the cold values can be much lower still, as Si₃N₄'s was at 100 K.", "at_300_k_w_per_m_k": 0.829, "along_x_y_and_z_at_300_k_w_per_m_k": [0.865, 0.795, 0.827], "by_temperature_w_per_m_k": {"100 K": 0.48, "150 K": 0.623, "200 K": 0.719, "250 K": 0.784, "300 K": 0.829, "400 K": 0.883, "500 K": 0.912, "600 K": 0.929}}, "dielectric_response": {"method": "Perturbation theory in r²SCAN+rVV10 by our DFT code, on a shifted 2×2×2 mesh, with the ions' part from the harmonic modes at Γ. One soft mode can dominate that part in a cell.", "known_error": "These weren't themselves checked against measurements. In 356 oxide cells both constants were a median 2% above those of a method in VASP, whose static constant erred by about 25% against measured oxides. That one was 1.6 to 1.8 times too high for five of nine films with much La or Zr, and only 0.4 to 0.6 of the four highest measured constants, those of Nb₂O₅, SrTa₂O₆, LaLuO₃ and a bismuth borate.", "electronic_dielectric_constant": 4.06, "static_dielectric_constant": 16.7, "mean_born_charges_e": {"Ga": 2.94, "In": 3.23, "O": -2.06, "Zn": 2.11}}, "run_times": ["r²SCAN+rVV10 relaxation, perturbation theory with a field and Allen–Feldman sums in our DFT code (98 atoms): 617 s on 16 vCPUs (AMD EPYC)."]}